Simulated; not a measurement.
{"material": "amorphous SiO₂/largely crystalline HfO₂ with an oxide layer of 75% Mg and 25% B", "family": "dipole layers between amorphous silica and largely crystalline hafnia", "design": {"dopant": "Mg", "codopant": "B", "share": 25}, "added_cations_1e14_per_cm2": {"B": 1.81, "Mg": 5.44}, "method": "Learned potentials made this structure. NEP89 quenched the two films, and PET-MAD relaxed them, and then, with every mass set to 25 u, melted the middle of the stack at 5000 K, held it at 3200 K for 4.5 ps, cooled it to 1400 K in 9 ps and then to 100 K, and relaxed it. r²SCAN at 500 eV (PAW, Γ point, dipole correction) then relaxed it for up to 12 steps, towards 0.12 eV/Å. Atoms tagged 0 stayed where the potentials put them, and those tagged 2 moved as one body. The undoped stacks' and crystalline oxides' values were calculated beforehand in the DFT code, with the same PAW files. A threshold shift is the vacuum step of a blank, which is the same stack with a layer of HfO₂, less this stack's.", "check_against_measurements": "This method missed its check: for six elements, differences between mean shifts were 0.32 V off, where 0.25 was allowed and predicting no change gives 0.44. That supports a large change's direction, and not its size. The other quantities are unchecked.", "limits": "There is no silicon channel, gate metal or fixed charge, and the layer was put at the interface by hand. The potentials have no explicit long-range electrostatics. PET-MAD's energies favour large dipoles more than r²SCAN's do, so it probably exaggerates differences between layers. The slab's free faces can set its gap. The melt's height is fixed by an assumed volume for each oxide, which the added thickness mostly repeats.", "note": "This is one small glass. Its step scatters from glass to glass by 0.6 to 1.2 V, depending on the layer, so only the mean of many is a prediction. A state's shares are as the DFT code divides it among the atoms, and another division would give other shares.", "zero_of_the_shifts": "The blank only adds HfO₂ to HfO₂, which should shift nothing, yet its vacuum step lies 0.26 ± 0.05 V from that of the stack with no layer, for an unknown cause. So the zero of these shifts is unsure by about that much, and those from the blank were mostly more negative than the measured ones. This layer's mean shift is negative from the blank and positive from the stack with no layer, so the calculation doesn't show which way it moves a threshold.", "threshold_shift_of_all_cells_V": {"mean": -0.248, "standard_error": 0.075, "cells": 127, "mean_from_the_stack_with_no_layer": 0.017}, "r2SCAN": {"vacuum_step_hafnia_less_silica_eV": -2.037, "slab_gap_eV": 3.706, "highest_filled_state_shares": {"O": 0.94, "Si": 0.04, "Hf": 0.0, "Mg": 0.01, "B": 0.0}, "lowest_empty_state_shares": {"O": 0.41, "Si": 0.0, "Hf": 0.58, "Mg": 0.01, "B": 0.0}, "threshold_shift_V": 0.179, "largest_force_left_eV_per_angstrom": 0.064, "dopants": {"B": {"effective_coordination_number": 2.95, "oxygen_bond_angstrom": 1.372, "share_of_its_oxygens_on_Si": 0.33, "share_of_its_oxygens_on_Hf": 0.33}, "Mg": {"effective_coordination_number": 3.95, "oxygen_bond_angstrom": 2.007, "share_of_its_oxygens_on_Si": 0.38, "share_of_its_oxygens_on_Hf": 0.62}}, "Si_O_Si_bridges": 44, "oxygens_on_one_Si": 8, "O_O_bonds": 0}, "structure_from_the_learned_potentials": {"cell_angstrom": [10.5, 10.5, 28.0], "elements": "O O Si O Si O O O O O Si Si O O O O O O O Si O O Si O O O O O Si O O O O Si O Si O Si O O Si O O O Si O O O Si O Si Si Si Si Si O O O O O O O O O Si Si Si Si O Si O Si Hf O O O Hf Hf O O O O O O Hf Hf O O O O O O O O O O O O O O O Hf Hf O O Hf Hf O O Hf Hf O O O Hf O O Hf Hf Hf O Hf O O O O O Hf O O Hf Hf O Hf O O O O Hf Hf O O Hf Hf Mg O Mg O O Mg B O O O Mg O Mg O Mg B O", "tags": "00010011011110000011101100110101000001010110010010111111110011111000000011221221212122212111122122222211211112222122112211212112221121111212111211111111111111111", "positions_angstrom": [[3.497, 2.172, 6.121], [4.709, 10.22, 8.448], [0.591, 2.062, 8.483], [7.584, 2.615, 9.267], [2.102, 1.363, 6.132], [1.678, 7.81, 5.024], [0.794, 2.014, 10.111], [2.66, 0.787, 13.419], [9.574, 1.588, 8.14], [8.658, 0.292, 10.245], [6.965, 4.063, 9.597], [9.305, 5.174, 11.228], [5.7, 3.734, 10.488], [1.025, 2.388, 5.466], [9.637, 4.157, 6.214], [4.038, 8.484, 5.676], [7.383, 0.137, 8.091], [5.687, 0.768, 6.281], [4.539, 7.996, 10.776], [4.138, 4.003, 10.671], [10.083, 6.135, 10.157], [10.448, 8.305, 8.756], [4.218, 1.197, 9.431], [7.852, 5.029, 10.518], [1.365, 6.654, 7.404], [8.922, 6.267, 7.835], [8.149, 8.075, 9.741], [2.289, 7.688, 9.673], [2.509, 8.99, 5.782], [8.707, 8.942, 12.185], [2.26, 10.498, 5.256], [3.461, 2.568, 10.182], [4.19, 7.248, 8.052], [8.236, 1.189, 8.958], [9.948, 6.637, 5.489], [6.011, 10.142, 7.423], [7.526, 5.428, 5.795], [3.79, 7.066, 9.642], [5.747, 3.474, 6.196], [4.775, 9.807, 12.943], [4.978, 2.168, 6.736], [9.381, 5.952, 12.62], [1.609, 3.403, 12.382], [4.911, 2.234, 8.379], [9.001, 5.64, 6.343], [5.408, 4.47, 14.54], [5.216, 6.1, 6.156], [1.629, 1.094, 7.68], [0.45, 2.533, 11.626], [0.963, 3.523, 7.843], [4.278, 3.658, 13.712], [9.34, 7.174, 9.123], [4.206, 0.596, 13.832], [1.122, 0.35, 13.74], [8.069, 9.349, 10.819], [3.774, 5.458, 9.968], [4.048, 4.287, 12.252], [0.165, 1.34, 12.741], [6.573, 4.87, 8.249], [2.074, 9.091, 7.334], [4.41, 0.155, 15.384], [4.094, 0.262, 10.738], [9.738, 3.6, 11.42], [0.824, 0.914, 15.285], [4.96, 9.491, 11.333], [6.244, 4.941, 6.642], [4.938, 7.596, 6.684], [1.471, 7.997, 8.33], [6.199, 8.6, 6.956], [1.042, 6.544, 5.805], [1.518, 5.007, 5.521], [0.704, 3.779, 6.241], [9.693, 8.993, 18.815], [9.904, 7.591, 17.144], [6.296, 6.467, 21.161], [9.796, 3.944, 20.971], [6.209, 3.72, 18.815], [8.046, 5.352, 21.453], [8.041, 9.231, 22.907], [8.079, 1.828, 15.428], [6.296, 3.943, 20.969], [9.928, 5.063, 17.4], [2.795, 6.467, 21.163], [1.063, 2.489, 19.062], [4.545, 5.353, 21.453], [1.044, 0.104, 21.439], [8.049, 6.792, 22.973], [0.402, 3.874, 14.418], [9.795, 1.224, 21.153], [2.807, 10.139, 17.26], [8.057, 5.03, 19.27], [2.814, 2.198, 17.258], [4.505, 5.044, 19.294], [4.543, 9.232, 22.911], [4.545, 6.791, 22.976], [1.064, 5.044, 19.352], [6.292, 9.195, 20.958], [4.544, 3.978, 22.922], [9.796, 6.47, 21.151], [4.543, 1.536, 22.968], [9.796, 9.198, 20.956], [6.296, 7.942, 22.544], [6.332, 9.095, 18.895], [4.566, 2.502, 19.073], [2.795, 9.193, 20.957], [8.128, 6.057, 17.465], [9.837, 3.591, 18.837], [8.003, 2.556, 18.79], [0.965, 7.776, 19.132], [1.044, 5.352, 21.452], [9.796, 7.94, 22.538], [1.046, 3.978, 22.924], [1.045, 1.536, 22.97], [2.702, 5.04, 17.375], [2.795, 7.941, 22.544], [2.794, 1.219, 21.152], [7.961, 4.965, 15.53], [4.528, 1.07, 17.474], [9.795, 2.686, 22.551], [6.295, 2.685, 22.55], [9.688, 10.331, 17.339], [1.078, 1.047, 17.437], [8.044, 3.978, 22.926], [2.615, 7.581, 17.189], [2.793, 3.943, 20.968], [4.5, 10.346, 19.246], [4.652, 7.847, 18.747], [4.543, 0.103, 21.437], [1.04, 6.791, 22.973], [6.295, 1.219, 21.155], [8.051, 1.155, 17.281], [2.807, 3.588, 18.851], [8.045, 1.536, 22.972], [2.731, 8.938, 18.854], [8.057, 10.281, 19.352], [6.048, 2.494, 17.063], [1.053, 10.302, 19.201], [1.044, 9.231, 22.91], [1.061, 6.306, 17.764], [8.045, 0.106, 21.438], [4.872, 2.099, 13.666], [6.199, 5.33, 17.403], [4.334, 6.296, 17.492], [2.795, 2.685, 22.547], [6.368, 6.182, 15.071], [7.912, 7.532, 15.9], [10.062, 8.005, 13.039], [6.479, 9.698, 10.928], [4.886, 7.237, 15.82], [9.945, 2.304, 15.105], [9.282, 7.577, 15.842], [9.984, 2.356, 17.154], [7.871, 7.776, 18.689], [6.36, 10.374, 17.36], [9.574, 5.309, 14.416], [10.068, 7.194, 14.844], [6.786, 3.31, 15.375], [0.907, 9.303, 13.566], [3.681, 8.832, 15.829], [1.59, 3.683, 13.742], [2.794, 3.75, 14.409]]}, "structure_after_r2SCAN": {"cell_angstrom": [10.5, 10.5, 28.0], "elements": "O O Si O Si O O O O O Si Si O O O O O O O Si O O Si O O O O O Si O O O O Si O Si O Si O O Si O O O Si O O O Si O Si Si Si Si Si O O O O O O O O O Si Si Si Si O Si O Si Hf O O O Hf Hf O O O O O O Hf Hf O O O O O O O O O O O O O O O Hf Hf O O Hf Hf O O Hf Hf O O O Hf O O Hf Hf Hf O Hf O O O O O Hf O O Hf Hf O Hf O O O O Hf Hf O O Hf Hf Mg O Mg O O Mg B O O O Mg O Mg O Mg B O", "tags": "00010011011110000011101100110101000001010110010010111111110011111000000011221221212122212111122122222211211112222122112211212112221121111212111211111111111111111", "positions_angstrom": [[3.497, 2.172, 6.121], [4.709, 10.22, 8.448], [0.591, 2.062, 8.483], [7.535, 2.591, 9.276], [2.102, 1.363, 6.132], [1.678, 7.81, 5.024], [0.78, 1.9, 10.088], [2.432, 0.635, 13.238], [9.574, 1.588, 8.14], [8.632, 0.29, 10.256], [6.886, 4.027, 9.591], [9.25, 5.069, 11.139], [5.614, 3.719, 10.493], [1.025, 2.388, 5.466], [9.637, 4.157, 6.214], [4.038, 8.484, 5.676], [7.383, 0.137, 8.091], [5.687, 0.768, 6.281], [4.555, 7.918, 10.731], [4.029, 3.934, 10.586], [10.036, 6.092, 10.132], [10.448, 8.305, 8.756], [4.203, 1.156, 9.387], [7.766, 4.995, 10.516], [1.365, 6.654, 7.404], [8.922, 6.267, 7.835], [8.135, 8.077, 9.714], [2.281, 7.673, 9.673], [2.509, 8.99, 5.782], [8.724, 8.882, 12.152], [2.26, 10.498, 5.256], [3.376, 2.505, 10.085], [4.19, 7.248, 8.052], [8.236, 1.189, 8.958], [9.948, 6.637, 5.489], [6.011, 10.142, 7.423], [7.526, 5.428, 5.795], [3.763, 7.015, 9.612], [5.747, 3.474, 6.196], [4.625, 9.658, 12.865], [4.978, 2.168, 6.736], [9.344, 5.781, 12.559], [1.406, 3.212, 12.378], [4.911, 2.234, 8.379], [9.001, 5.64, 6.343], [5.142, 4.275, 14.406], [5.216, 6.1, 6.156], [1.629, 1.094, 7.68], [0.292, 2.367, 11.56], [0.963, 3.523, 7.843], [4.004, 3.476, 13.605], [9.334, 7.177, 9.109], [3.957, 0.41, 13.701], [0.927, 0.097, 13.562], [8.058, 9.331, 10.811], [3.701, 5.406, 9.909], [3.792, 4.141, 12.163], [-0.049, 1.127, 12.612], [6.573, 4.87, 8.249], [2.074, 9.091, 7.334], [4.048, -0.106, 15.236], [4.095, 0.231, 10.707], [9.63, 3.472, 11.272], [0.529, 0.589, 15.093], [4.93, 9.425, 11.266], [6.244, 4.941, 6.642], [4.938, 7.596, 6.684], [1.471, 7.997, 8.33], [6.199, 8.6, 6.956], [1.042, 6.544, 5.805], [1.518, 5.007, 5.521], [0.704, 3.779, 6.241], [9.327, 8.611, 18.59], [9.533, 7.203, 17.017], [5.915, 6.006, 20.922], [9.415, 3.483, 20.732], [5.84, 3.331, 18.564], [7.665, 4.891, 21.214], [7.66, 8.77, 22.668], [7.746, 1.508, 15.185], [5.915, 3.482, 20.73], [9.578, 4.674, 17.175], [2.414, 6.006, 20.923], [0.694, 2.066, 18.841], [4.164, 4.892, 21.214], [0.663, -0.356, 21.2], [7.668, 6.331, 22.734], [0.149, 3.588, 14.386], [9.414, 0.763, 20.914], [2.43, 9.745, 17.035], [7.692, 4.611, 19.027], [2.446, 1.809, 17.05], [4.133, 4.635, 19.046], [4.162, 8.771, 22.672], [4.164, 6.33, 22.737], [0.695, 4.607, 19.115], [5.912, 8.734, 20.718], [4.162, 3.517, 22.683], [9.414, 6.009, 20.912], [4.162, 1.075, 22.728], [9.415, 8.737, 20.716], [5.915, 7.481, 22.304], [5.957, 8.696, 18.652], [4.21, 2.101, 18.85], [2.414, 8.732, 20.718], [7.777, 5.668, 17.242], [9.475, 3.181, 18.593], [7.631, 2.149, 18.537], [0.635, 7.343, 18.936], [0.663, 4.891, 21.213], [9.415, 7.479, 22.299], [0.665, 3.518, 22.685], [0.664, 1.075, 22.73], [2.346, 4.656, 17.155], [2.414, 7.48, 22.305], [2.413, 0.758, 20.912], [7.667, 4.657, 15.314], [4.173, 0.692, 17.267], [9.414, 2.225, 22.312], [5.914, 2.224, 22.31], [9.307, 9.932, 17.094], [0.72, 0.653, 17.234], [7.663, 3.517, 22.686], [2.246, 7.189, 16.935], [2.412, 3.482, 20.729], [4.12, 9.926, 19.016], [4.28, 7.436, 18.508], [4.162, -0.358, 21.198], [0.659, 6.33, 22.734], [5.914, 0.758, 20.916], [7.686, 0.781, 17.011], [2.442, 3.189, 18.611], [7.664, 1.075, 22.732], [2.371, 8.513, 18.609], [7.687, 9.857, 19.122], [5.683, 2.139, 16.816], [0.66, 9.87, 18.964], [0.663, 8.77, 22.67], [0.71, 5.906, 17.552], [7.664, -0.355, 21.199], [4.618, 1.921, 13.594], [5.846, 4.968, 17.173], [3.981, 5.917, 17.221], [2.414, 2.224, 22.308], [6.092, 5.961, 14.841], [7.63, 7.205, 15.642], [9.976, 7.752, 12.954], [6.466, 9.661, 10.954], [4.557, 6.954, 15.607], [9.627, 1.958, 14.874], [8.993, 7.266, 15.688], [9.621, 1.958, 16.927], [7.464, 7.376, 18.432], [5.999, 10.006, 17.14], [9.346, 5.044, 14.322], [9.896, 6.935, 14.767], [6.462, 3.0, 15.148], [0.885, 9.026, 13.401], [3.266, 8.5, 15.557], [1.35, 3.465, 13.729], [2.56, 3.578, 14.376]]}, "run_times": ["melt and quench of 2 cells with the learned potential PET-MAD, 64 runs (161 atoms): 2,740 to 5,607 s each on 4 vCPUs (AMD EPYC, Intel Xeon).", "r²SCAN relaxation, 128 runs (161 atoms): 110 to 922 s each on 16 vCPUs (AMD EPYC, Intel Xeon).", "HSE06 single point, 4 runs (161 atoms): 529 to 701 s each on 16 vCPUs (AMD EPYC, Intel Xeon)."]}